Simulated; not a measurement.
{"formula": "Ba(AsF6)2", "space_group": "P-1", "property": "relaxed structure and formation energy", "method": {"name": "r²SCAN+rVV10", "program": "dft", "known_error": "On layered crystals in our tests, it missed measured formation enthalpies by 0.08 eV per atom and volumes by 1.9% on average; but in 131 F-rich crystals, r²SCAN+rVV10, mostly without a U, made every volume smaller than the measured one, by 6% on average. Its competing phases and elements may have used any of our builds. Put on one zero, their energies agreed within 0.13 meV per atom in nine of ten, but about one magnetic run in fifty ended in another state."}, "notes": ["DFT took every step of the relaxation. No distortion of lower symmetry was looked for, except any that an order of spins or orbitals brings, so the crystal may be unstable against one.", "The hull is built from a list of measured and predicted phases of these elements, in the same method. Most of those were relaxed by a learned potential and then loosely by DFT, which in a few left the potential's cell as it was.", "A label such as F1 counts that element's sites, in the structure's order.", "The formation energy is relative to bcc Ba, grey As and F₂ molecules.", "The gap of a halide in r²SCAN+rVV10 is typically 25 to 35% too narrow, by our tests."], "caution": "Some of these results are doubtful; see the notes after them.", "values": {"formation_energy_eV_per_atom": -2.79, "energy_above_hull_meV_per_atom": 0, "cohesive_energy_eV_per_atom": 4.06, "band_gap_eV": 6.39, "gap_is_direct": true, "least_direct_gap_eV": 6.39, "density_g_per_cm3": 4.38, "volume_Å3_per_atom": 13.01, "magnetic_order": "none", "dimensions_of_bonding": 2, "is_polar": false, "nearest_neighbours_Å": {"As–F": 1.69, "Ba–F": 2.78}, "neighbours": {"Ba": "12 F at 2.78 to 2.88 Å [distorted BaF₁₂ cuboctahedron]", "As": "6 F at 1.69 to 1.81 Å [AsF₆ octahedron, angles 84 to 96°]", "F1 and F6": "1 As at 1.80 to 1.81 Å and 2 Ba at 2.78 to 2.88 Å", "F2 and F5": "1 As at 1.74 to 1.75 Å and 1 Ba at 2.79 Å", "F3 and F4": "1 As at 1.69 to 1.70 Å"}, "lowest_mixture_of_other_formulas": [{"formula": "Ba(AsF6)F", "space_group": "P-1", "share_of_atoms": 0.6, "formation_energy_eV_per_atom": -3.061, "structure_is_by_analogy": true}, {"formula": "AsF5", "space_group": "P6_3/mmc", "share_of_atoms": 0.4, "formation_energy_eV_per_atom": -2.247, "structure_is_from": "the Materials Project"}], "energy_above_that_mixture_meV_per_atom": -55}, "structure": {"cell": {"a": 4.813, "b": 4.819, "c": 8.67, "alpha": 101.64, "beta": 92.55, "gamma": 96.72}, "sites": [["Ba", "1a", 0, 0, 0], ["As", "2i", 0.3964, 0.3121, 0.7236], ["F", "2i", 0.1362, 0.4622, 0.8466], ["F", "2i", 0.178, 0.9894, 0.6974], ["F", "2i", 0.2463, 0.4035, 0.5648], ["F", "2i", 0.34, 0.8387, 0.3708], ["F", "2i", 0.3947, 0.3582, 0.2182], ["F", "2i", 0.4702, 0.7791, 0.0974]], "relaxed_in": "r²SCAN+rVV10", "before_relaxation": {"source": "a calculated one from the Open Quantum Materials Database", "space_group": "P1", "cell": {"a": 4.836, "b": 5.139, "c": 8.522, "alpha": 75.97, "beta": 78.52, "gamma": 62.42}, "sites": [["Ba", "1a", 0, 0, 0], ["As", "1a", 0.3087, 0.2973, 0.2655], ["As", "1a", 0.4807, 0.4863, 0.6742], ["F", "1a", 0.0793, 0.7065, 0.6691], ["F", "1a", 0.1251, 0.1425, 0.4232], ["F", "1a", 0.1835, 0.6216, 0.3414], ["F", "1a", 0.3871, 0.2811, 0.8687], ["F", "1a", 0.4334, 0.9895, 0.1587], ["F", "1a", 0.4797, 0.4745, 0.0877], ["F", "1a", 0.4838, 0.7354, 0.7887], ["F", "1a", 0.4866, 0.2083, 0.5922], ["F", "1a", 0.6018, 0.6556, 0.4932], ["F", "1a", 0.6886, 0.1151, 0.3207], ["F", "1a", 0.8805, 0.2681, 0.7137], ["F", "1a", 0.9718, 0.471, 0.1517]]}}, "notes_on_the_results": {"notes": ["The crystal's relaxation began in space group P1 with 15 atoms in the primitive cell, and ended within 0.03 Å of the higher symmetry of space group P-1.", "Through its 12 F, Ba shares faces with 2 As, edges with 4 Ba, and corners with 6 As. Through its 6 F, As shares a face with 1 Ba, and corners with 3 Ba.", "The strongest bonds, judged by their lengths, form layers, and the shortest contact between those is F–F at 2.75 Å.", "Started from a learned potential's guess instead, DFT relaxes the crystal into another form, which isn't clearly lower.", "Another structure of this formula, one built by analogy with a form of BaSb₂F₁₂, in space group P1, lies 17 meV per atom above the crystal.", "No moments survive from a start with parallel spins.", "The band gap is direct, at Γ."]}, "run_times": {"relaxation_and_ground_state": ["The learned potential PET-MAD, first guess at the structure, which DFT may not use (15 atoms): 25 s on 4 vCPUs (AMD EPYC).", "r²SCAN+rVV10 single point, 2 runs (15 atoms, 60 k-points, spin-polarised): 11 s each on 16 vCPUs (AMD EPYC).", "r²SCAN+rVV10 relaxation, 6 runs (15 atoms): from 10 s (32 k-points, 4 steps) to 22 s (60 k-points, 10 steps) on 16 vCPUs (AMD EPYC), summing to 98 s.", "r²SCAN+rVV10 single point with band energies (15 atoms, 48 k-points, bands at 174 k-points): 15 s on 16 vCPUs (AMD EPYC).", "r²SCAN+rVV10 single point with band energies (15 atoms, 48 k-points, bands at 7 k-points): 12 s on 4 vCPUs (AMD EPYC).", "Together these used 38 vCPU-minutes."]}}